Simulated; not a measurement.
{"fragment": "SiHI2", "formula": "SiHI2", "covered_by": "Mo*, 24 in the cell, or 17.7 a nm²", "face": "Mo₃Si(110)", "about": "Part of a network of reactions for the thermal atomic layer deposition of Mo3Si on itself. The slab was cut from the crystal at rev-vdW-DF2's lattice (a = 4.891 Å), and is 6.7 Å thick, with its lowest 44% of atoms held and Si outermost. In rev-vdW-DF2 it had the lowest surface energy of 15 endings of 5 low-index faces that aren't polar, each in its smallest cell, at chemical potentials midway between those of the film's equilibria with its two neighbouring solids. In rev-vdW-DF2's tests of this slab with Cl, CO and an adatom, a finer k-mesh than the energies' moved an energy of adsorption by up to 0.008 eV (0.5%), a wider cell (where the site was the same) by 0.005 eV (0.3%), and more held layers by 0.05 eV (3.1%), where the percentages are of those energies' mean size.", "method": "Plane-wave PAW DFT in our DFT code. rev-vdW-DF2 made the structures and vibrations, from starts that learned potentials proposed, and r²SCAN+rVV10, optB88-vdW and RPBE are single points on those structures. optB88-vdW is close kin to rev-vdW-DF2, so their agreement shows little. RPBE has no dispersion, so it binds large fragments too weakly, to the slab and to each other. A star marks what is adsorbed. Energies are electronic, with no zero-point energy unless they say so. PET-MAD ran with D3 dispersion. The slab is Mo48Si24, with its lowest 32 atoms held, in a cell of 1.35 nm² by 27.5 Å, with a dipole correction. Its k-mesh is 2×2 shifted for structures and 3×3 shifted for energies, which are extrapolated from a Gaussian smearing of 0.2 eV. Each energy had a search for lower electronic states. rev-vdW-DF2's also tested for a magnet, and the other methods have spin only where it found one. In a bond or a structure the slab's atoms are marked (s) and the layer's (l), and z is from the slab's highest atom under the layer alone. Atoms count as bonded within 1.22 times the sum of their covalent radii plus 0.1 Å, and hollows of different stacking aren't told apart. Wavenumbers are with the slab held still, so by the reduced mass the stretch of a bond to one of its atoms is too low, by up to about half where that atom is much the lighter. The layer is held still too, so the stretch of a heavy atom's bond to one of its light atoms can be several times too low. The layer serves as the surface. Its atoms stay near their places in the lowest arrangement found in which all touch the slab, and none of the slab's moves by over about 1.8 Å. Each energy is taken against that layer alone. Whatever the equation names is added to the whole layer. Whether such a layer would form, or last at a process's temperature, isn't tested here.", "the_layer_alone_in_rev-vdW-DF2": {"copies_by_their_bonds": {"Mo to 3 Mo and 3 Si": 8, "Mo to 2 Mo and 2 Si": 8, "Mo to 1 Si": 8}, "contacts_of_bonding_length_between_copies": {"Mo–Mo": 80}}, "known_errors": ["Against 9 binding energies of H, O and small molecules on Ru, Rh and Ir, derived from measurements, the mean absolute error was 0.33 eV (29% of the mean size) in rev-vdW-DF2, 0.49 (43%) in r²SCAN+rVV10, 0.33 (29%) in optB88-vdW and 0.29 (25%) in RPBE. In rev-vdW-DF2, all of them were too strong. RPBE's error is mostly that of NH₃ and two alkanes, which it binds too weakly or not at all. In rev-vdW-DF2, 7 differences between them of over 0.2 eV (0.61 on average) were 25% off, and 100% had the right sign. So rev-vdW-DF2 missed our pass mark (0.2 eV and 25%, with differences under 50% off and 85% right in sign). Trends between faces are barely tested. No measured case had a halogen, a precursor or a large ligand, or was on Mo or a compound.", "That check is of clean faces. Among spectators only two values were checked, water's binding among O on Ru and CO's barrier to burning among O on Rh (with 0.44 of a layer, against the measured 0.5), and the mean absolute error was 0.18 eV (20% of the mean size) in rev-vdW-DF2, 0.33 (37%) in r²SCAN+rVV10, 0.18 (21%) in optB88-vdW and 0.27 (30%) in RPBE. These are too few for a pass.", "A lower arrangement may exist. A fragment that is no step's reactant has seldom had such a start.", "Of 161 random states and tops on covered faces, a search twice as long from another seed found one lower by over 0.1 eV for 29 (18%), by 1.12 eV at most, and only a higher one for 25. It found one for 1 of the 2 that had none.", "In 14 random cases with no spin in the narrower cells, VASP's r²SCAN+rVV10 gave the saddles' heights over their two ends within 0.008 eV of this program's on average (1.0% of their mean size), and 0.04 eV at worst."], "search": "The learned potential PET-MAD relaxed 112 starts, and then 64 changes to the lowest. Another learned potential relaxed the lowest again, with more starts. DFT relaxed 3 of the proposed structures.", "reaction": "2 HI(g) + SiH4(g) → SiHI2* + 2.5 H2(g)", "its_energy_eV": {"covered": {"rev-vdW-DF2": -4.59, "r²SCAN+rVV10": -4.9, "optB88-vdW": -4.68, "RPBE": -3.54, "range": "1.36 eV, 31% of their mean size (0.31 eV without RPBE)", "signs": "agree"}}, "in_rev-vdW-DF2": {"bonded": "I to 1 Mo (×2); Si to 1 Mo", "bonds_to_the_slab_Å": {"I1–Mo(l)": [2.82], "Si2–Mo(l)": [2.5], "I4–Mo(l)": [2.82]}, "own_bonds_Å": {"I1–Si2": 2.65, "Si2–H3": 1.5, "Si2–I4": 2.65}, "bader_charge_e": -0.45, "bader_charges_e": {"I1": -0.42, "Si2": 1.02, "H3": -0.62, "I4": -0.42}, "work_function_eV": {"the_layer_alone": 4.19, "with_it": 4.1}, "wavenumbers_cm-1": "12 24 27 57 94 98 185 221 271 583 647 2071", "structure_Å": "I1 0.00 0.00 5.37; Si2 -2.61 0.04 4.90; H3 -2.99 -0.49 6.26; I4 -3.51 2.49 5.37; Mo(l) 0.26 -0.04 2.56; Mo(l) -3.01 -0.52 2.50; Mo(l) -3.65 2.72 2.56"}, "notes": ["So that value says nothing of the layer's effect, and isn't given."], "doubts": ["Some of these results are doubtful; see the notes after them."], "notes_on_the_results": {"doubts": ["In rev-vdW-DF2 2 of 3 starts of SiHI2* didn't stay as they were. The lowest of those became H* + 2 I* + Si*, 4.90 eV below the given state, which may be short-lived."]}, "run_times": ["a search for a fragment's layers with the learned potential PET-MAD (100 atoms): 3,486 s on 16 vCPUs (AMD EPYC).", "anneals by molecular dynamics, and relaxations with a learned potential, and not DFT (96 atoms): 92 s on one shared H100.", "relaxations with a learned potential, and not DFT, 2 runs (96 to 100 atoms): 1 to 32 s each on one shared H100.", "rev-vdW-DF2 relaxation of a slab in our DFT code, 7 runs (96 to 100 atoms): 214 to 1,144 s each on 16 vCPUs (AMD EPYC, Intel Xeon).", "rev-vdW-DF2 single point on a slab in our DFT code, with a search for lower electronic states, 4 runs (96 to 100 atoms): 47 to 1,495 s each on 16 vCPUs (AMD EPYC, Intel Xeon).", "a search for a fragment's poses with the learned potential PET-MAD (100 atoms): 1,053 s on 16 vCPUs (AMD EPYC).", "r²SCAN+rVV10 single point on a slab in our DFT code, with a search for lower electronic states, 2 runs (96 to 100 atoms): 369 to 383 s each on 16 vCPUs (Intel Xeon).", "optB88-vdW single point on a slab in our DFT code, with a search for lower electronic states, 2 runs (96 to 100 atoms): 114 to 122 s each on 16 vCPUs (Intel Xeon).", "RPBE single point on a slab in our DFT code, with a search for lower electronic states, 2 runs (96 to 100 atoms): 61 to 72 s each on 16 vCPUs (AMD EPYC).", "rev-vdW-DF2 force constants of an adsorbate by finite differences in our DFT code (100 atoms): 1,388 s on 16 vCPUs (Intel Xeon)."]}